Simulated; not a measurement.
{"formula": "Cu6Hg3Sb4S12", "space_group": "R3", "property": "relaxed structure and formation energy", "method": {"name": "r²SCAN", "program": "dft", "known_error": "On compounds other than oxides and halides in our tests, it missed measured formation enthalpies by 0.06 eV per atom and volumes by 1.6% on average. Its competing phases and elements may have used any of our builds. Put on one zero, their energies agreed within 0.13 meV per atom in nine of ten, but about one magnetic run in fifty ended in another state."}, "notes": ["A learned potential took the relaxation's first steps, and DFT finished it. No distortion of lower symmetry was looked for, except any that an order of spins or orbitals brings, so the crystal may be unstable against one.", "The values with spin–orbit coupling rest on a further run, with no atom moved. All the others leave it out.", "The hull is built from a list of measured and predicted phases of these elements, in the same method. Most of those were relaxed by a learned potential and then loosely by DFT, which in a few left the potential's cell as it was.", "In our tests the cohesive energies of 22 transition metals missed by 0.4 eV per atom on average, and a compound carries its elements' errors in proportion.", "A label such as Cu1 counts that element's sites, in the structure's order.", "Our list of phases has no other structure of this formula, so none was compared.", "r²SCAN puts Cu's and Ag's filled d levels too high, so such a compound's gap is typically 0.6 to 1.1 eV too narrow, and can close."], "caution": "Some of these results are doubtful; see the notes after them.", "values": {"formation_energy_eV_per_atom": -0.295, "energy_above_hull_meV_per_atom": 16, "cohesive_energy_eV_per_atom": 3.11, "band_gap_eV": 0.43, "gap_is_direct": true, "least_direct_gap_eV": 0.43, "density_g_per_cm3": 5.66, "volume_Å3_per_atom": 21.76, "magnetic_order": "none", "formation_energy_with_spin_orbit_eV_per_atom": -0.296, "band_gap_with_spin_orbit_eV": 0.4, "least_direct_gap_with_spin_orbit_eV": 0.4, "dimensions_of_bonding": 3, "is_polar": true, "nearest_neighbours_Å": {"Cu–S": 2.28, "Sb–S": 2.45, "Hg–S": 2.55}, "neighbours": {"Cu1 and Cu2": "4 S at 2.28 to 2.36 Å [CuS₄ tetrahedron, angles 99 to 128°]", "Hg": "4 S at 2.55 to 2.64 Å [HgS₄ tetrahedron, angles 101 to 116°]", "Sb1 and Sb2": "3 S at 2.45 to 2.50 Å [SbS₃ trigonal pyramid]", "S1 and S2": "2 Cu at 2.30 to 2.31 Å, 1 Sb at 2.48 to 2.50 Å and 1 Hg at 2.55 to 2.56 Å", "S3": "1 Cu at 2.36 Å, 1 Sb at 2.49 Å and 2 Hg at 2.58 and 2.64 Å", "S4": "3 Cu (2 at 2.28 and 1 at 2.31 Å) and 1 Sb at 2.45 Å"}, "shortest_distances_of_other_pairs_Å": {"Cu–Cu": 3.4, "Sb–Sb": 3.59, "Cu–Sb": 3.65, "Cu–Hg": 3.83, "Hg–Sb": 3.88, "Hg–Hg": 3.93}, "lowest_mixture_of_other_formulas": [{"formula": "Cu9Sb4S12", "space_group": "R3", "share_of_atoms": 0.667, "formation_energy_eV_per_atom": -0.347, "structure_is_by_analogy": true}, {"formula": "HgS", "space_group": "P3_221", "share_of_atoms": 0.133, "formation_energy_eV_per_atom": -0.24, "structure_is_from": "the Materials Project"}, {"formula": "Hg3Sb2S3", "space_group": "P2_1/c", "share_of_atoms": 0.107, "formation_energy_eV_per_atom": -0.202, "structure_is_by_analogy": true}, {"formula": "HgSb2S4", "space_group": "C2/m", "share_of_atoms": 0.093, "formation_energy_eV_per_atom": -0.287, "structure_is_by_analogy": true}], "energy_above_that_mixture_meV_per_atom": 16}, "measured": ["Measured: density 5.88 g/cm³ (gruzdevite, calculated from X-ray cell)."], "structure": {"cell": {"a": 14.076, "c": 9.511}, "sites": [["Cu", "9b", 0.0305, 0.4386, 0], ["Cu", "9b", 0.0512, 0.8931, 0.6725], ["Hg", "9b", 0.106, 0.7443, 0.0066], ["Sb", "3a", 0, 0, 0.3059], ["Sb", "9b", 0.1657, 0.049, 0.9954], ["S", "9b", 0.027, 0.4236, 0.759], ["S", "9b", 0.0623, 0.8864, 0.4304], ["S", "9b", 0.1047, 0.764, 0.7312], ["S", "9b", 0.1899, 0.0612, 0.7392]], "relaxed_in": "r²SCAN", "before_relaxation": {"source": "a calculated one from the Materials Project", "space_group": "R3", "cell": {"a": 14.17, "c": 9.604}, "sites": [["Cu", "9b", 0.0325, 0.4426, 0], ["Cu", "9b", 0.0524, 0.892, 0.6757], ["Hg", "9b", 0.1098, 0.7496, 0.0049], ["Sb", "3a", 0, 0, 0.3101], ["Sb", "9b", 0.1649, 0.0473, 0.9937], ["S", "9b", 0.0262, 0.4199, 0.7605], ["S", "9b", 0.0598, 0.884, 0.4334], ["S", "9b", 0.105, 0.7616, 0.7304], ["S", "9b", 0.19, 0.0617, 0.738]]}}, "notes_on_the_results": {"notes": ["With a gap as narrow as this crystal's, r²SCAN can put the wrong valley lowest, as it does in Ge.", "Through its 4 S, each Cu shares corners with 5 Cu (Cu–S–Cu 97 to 123°), 3 Hg and 4 Sb. Through its 4 S, Hg shares corners with 6 Cu, 2 Hg (Hg–S–Hg 98°) and 4 Sb. Through its 3 S, each Sb shares corners with 6 Cu and 3 Hg.", "The formation energy is relative to fcc Cu, solid Hg, rhombohedral Sb and orthorhombic S₈.", "The relaxed crystal is itself among the listed phases, one from the Materials Project, and the Materials Project or the COD lists a sample in its space group.", "No moments survive from a start with parallel spins.", "The band gap is direct, at Γ.", "Spin–orbit coupling changes the gap by at most a third, and on average narrows the direct gaps by under a third of the least one, so the bands are taken not to be inverted by it. Its band edges weren't searched for again with spin–orbit coupling, so its gap with that may be too wide."]}, "run_times": {"relaxation_and_ground_state": ["The learned potential PET-MAD, first guess at the structure, which DFT may not use (25 atoms): 9 s on 4 vCPUs (Intel Xeon).", "r²SCAN single point, 3 runs (25 atoms): from 17 s (3×3×3 k-mesh, spin-polarised) to 25 s (128 k-points) on 16 vCPUs (AMD EPYC), summing to 59 s.", "r²SCAN single point (25 atoms, 3×3×3 k-mesh): 18 s on 4 vCPUs (AMD EPYC).", "r²SCAN relaxation (25 atoms, 32 k-points, 6 steps): 25 s on 16 vCPUs (AMD EPYC).", "r²SCAN single point with band energies, 2 runs (25 atoms, 54 k-points): 14 s (bands at 3 k-points) and 31 s (bands at 40 k-points) on 16 vCPUs (AMD EPYC).", "r²SCAN+SOC single point with band energies (25 atoms, 3×3×3 k-mesh, bands at 8 k-points): 26 s on 16 vCPUs (AMD EPYC).", "Together these used 43 vCPU-minutes."]}}